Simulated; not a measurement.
{"what": "Modifying a surface, as before an etch: added H, on bare Si(100), with buckled dimers (p(2×2))", "coverage": "8 H atoms in the cell, which is 6.8 per nm², or 1 for each (1×1) cell of the unreconstructed face", "series": "The coverage changes, through 2, 4, 6, 8, 10, 12 and 16 in the cell.", "method": "Plane-wave PAW DFT in our DFT code, with a smooth cutoff centred on 570 eV, a Γ-centred 3×3 mesh, a dipole correction, and Gaussian smearing of 0.02 eV, extrapolated to zero. Slabs and gases were relaxed in r²SCAN+rVV10. RPBE, rev-vdW-DF2 and HSE06 are single points on the r²SCAN+rVV10 structures and lattice, and of those only rev-vdW-DF2 has dispersion. The cell keeps the untreated lattice, so a modified layer can be strained. Energies have no zero-point, thermal or spin–orbit terms, and none is a barrier. Each slab's energy had a search for lower electronic states, spin-polarised ones included (a lighter one in HSE06). Each gas is the lowest of a few shapes, in each functional's own lowest spin, which needn't be the measured ground state.", "starting_surface": "H₁₆Si₅₆, over 118.2 Å². The slab was cut from the bulk crystal, with 7 atomic layers and an H-capped back. The lowest 2 layers and their H are held. The p(2×2) buckling stands in for the real face's closely related c(4×2).", "search": "Basin hopping with short anneals, on the learned potentials PET-MAD-XS and PET-MAD-S (1.6), which have no spin, tried 7,896 structures, with the added atoms on the surface, in its bonds and beneath it. The lowest structures on like materials, from other starting surfaces and with other added elements were also tried here, first on a learned potential. The surface's own atoms could move, but none was added or lost. A structure didn't count if a molecule had come off (but for a hydride that hydrogen bonds hold), if two like added atoms had bonded, if one lay among the held atoms, or if it stood over 6 Å above the starting top. DFT calculated 8 of them and relaxed 2, with PET-MAD-S choosing the optimiser's steps. The lowest in this cell needn't be the real surface's form, nor one that it can reach.", "known_errors": "This kind's check against measurements passed for structures, and missed for energies and levels. In r²SCAN+rVV10, 25 bond lengths of adatoms on metals, Si and Ge were off by a mean 1.3% (0.03 Å), and the commonest site was right in all 30 layers, though for I on Ni(100) the lowest structure was a rebuilt one, and not the measured overlayer. It overbound H, O, Cl and I on metals by a mean 12% of the bond to the free atom (0.41 eV in 14 cases, against a mark of 8%), and by 28% in the four with a halogen. On those 14, rev-vdW-DF2 erred by 12% and RPBE by 5%. They take the lowest calculated coverage, which can be below the measured one. In r²SCAN+rVV10, eight changes of a work function, ionisation energy or electron affinity were off by a mean 38% (0.51 eV, against a mark of 25%), and 11 of 12 measured signs were right. The largest error was 87% (2.6 eV), for O on diamond, where the search found a rebuilt layer that the real surface needn't have. No binding energy was checked on a semiconductor. Against nine measured enthalpies of reactions among main-group gases, the bare electronic energies were off by a mean 2% (0.16 eV) in r²SCAN+rVV10, 8% in RPBE, 5% in rev-vdW-DF2 and 2% in HSE06. Against four of tungsten's fluorides, which also lack spin–orbit coupling, r²SCAN+rVV10 overbound by a mean 7% (0.9 eV). Removal energies haven't been checked against measurements, and aren't etch rates. They can jump by several eV between coverages, with how well the hole heals. Of about 1,600 whose remaining atoms another calculation also reached, a fifth were over 10% lower with the rest in its lowest known form. RPBE's removal energies can be far below the others'. In one test each on Si, TiN and HfO₂, relaxing the slabs in RPBE at its own volume raised them by 1, 5 and 19% (up to 0.65 eV), which closed under a fifth of that difference. A second search, twice as hard and from another seed, ended over 0.05 eV a cell above or below the first in 3 of 78 plain overlayers, and in 33 of 76 rebuilt layers. Those 33 differed by a median 3% of the mean reaction energy (0.04 eV), and four by over 10%. On the same structures and one k-point, VASP differed from our DFT code by a mean 0.7% in both 173 reaction energies (0.01 eV) and 100 removal energies (0.03 eV).", "lowest_structure_in_r²SCAN+rVV10": "The added atoms lie on the surface, and break none of its back bonds.", "reaction_energies_eV (negative is downhill)": [{"reaction": "1/2 H₂(g) → H(surface)", "mean_from_the_starting_surface": {"r²SCAN+rVV10": -1.08, "RPBE": -0.88, "rev-vdW-DF2": -0.95, "HSE06": -1.09}, "methods_on_its_sign": "they agree", "mean_from_6_to_8_in_the_cell": {"r²SCAN+rVV10": -1.11, "RPBE": -0.92, "rev-vdW-DF2": -0.98, "HSE06": -1.12}}, {"reaction": "H(g) → H(surface)", "mean_from_the_starting_surface": {"r²SCAN+rVV10": -3.41, "RPBE": -3.17, "rev-vdW-DF2": -3.38, "HSE06": -3.35}, "methods_on_its_sign": "they agree"}], "taking_off_an_atom": {"about": "The energy to take one atom of the surface into the gas, alone or with ligands from within 5 Å. PET-MAD-S ranked up to 12 unlike atoms that have enough within that reach, mostly with only their own and the nearest others, and DFT relaxed what the easiest of those left behind. That had no further search, so each value is an upper bound on its reaction's energy in this cell. A lone atom was taken from a modified site. Bonds and moves are net changes, since a like atom can drop into the hole. Only these products were tried.", "from_this_surface": [{"leaves_as": "SiH(g)", "its_unpaired_electrons_in_r²SCAN+rVV10": 1, "energy_eV": {"r²SCAN+rVV10": 6.92, "RPBE": 6.03, "rev-vdW-DF2": 6.48, "HSE06": 6.86}, "methods_on_the_sign": "they agree", "bonds_cut": {"Si–Si": 3}, "its_ligands": "It had 1 of its 1 ligand already.", "atoms_tried": 3, "largest_move_of_the_rest_Å": 1.0, "with_the_rest_in_its_lowest_known_form": {"about": "Another calculation reached a lower structure of the remaining atoms, from another starting surface on the same held atoms. Getting there from this one may take several hops, which weren't calculated.", "energy_eV": {"r²SCAN+rVV10": 6.76, "RPBE": 5.89, "rev-vdW-DF2": 6.31, "HSE06": 6.72}}}, {"leaves_as": "SiH₂(g)", "its_unpaired_electrons_in_r²SCAN+rVV10": 0, "energy_eV": {"r²SCAN+rVV10": 6.8, "RPBE": 5.65, "rev-vdW-DF2": 6.06, "HSE06": 6.62}, "methods_on_the_sign": "they agree", "bonds_cut": {"Si–Si": 3, "Si–H": 1}, "its_ligands": "It had 1 of its 2 ligands, and took 1 from other atoms.", "atoms_tried": 3, "largest_move_of_the_rest_Å": 0.38}, {"leaves_as": "SiH₄(g)", "its_unpaired_electrons_in_r²SCAN+rVV10": 0, "energy_eV": {"r²SCAN+rVV10": 5.99, "RPBE": 4.86, "rev-vdW-DF2": 5.31, "HSE06": 5.97}, "methods_on_the_sign": "they agree", "bonds_cut": {"Si–Si": 3, "Si–H": 3}, "its_ligands": "It had 1 of its 4 ligands, and took 3 from other atoms.", "atoms_tried": 3, "largest_move_of_the_rest_Å": 0.62}], "from_the_starting_surface": [{"leaves_as": "Si(g)", "its_unpaired_electrons_in_r²SCAN+rVV10": 2, "energy_eV": {"r²SCAN+rVV10": 6.2, "RPBE": 5.56, "rev-vdW-DF2": 5.83, "HSE06": 6.2}, "methods_on_the_sign": "they agree", "bonds_cut": {"Si–Si": 3}, "atoms_tried": 4, "largest_move_of_the_rest_Å": 0.83}]}, "the_modified_layer": {"about": "All in r²SCAN+rVV10, as means over each group. For the surface's own atoms, two numbers are the values before and after the modification. Bonds are judged by distance. A back bond joins two of the starting surface's atoms, other than H and terminal groups, and counts as broken once it's 25% longer or another atom has gone into it. ICOHP (more negative for a stronger covalent bond, and not a bond energy) and the bond order ICOBI come from our DFT code's own, still provisional projection, and compare only between bonds of the same elements. Bader's charges are left out where their basins are in doubt. Löwdin's depend on the projection, and show only trends.", "added_atoms": [{"atoms": "8 H, bonded to 1 Si", "height_over_those_Å": 1.39, "Bader_charge_e": -0.67, "Löwdin_charge_e": -0.04, "H–Si": {"length_Å": 1.493, "ICOHP_eV": -6.1, "ICOBI": 0.94}}], "lowest_and_highest_added_atom_over_the_starting_top_Å": [1.12, 1.12], "mean_distance_to_the_nearest_like_added_atom_Å": {"H": 3.48}, "the_surface's_atoms": [{"atoms": "8 Si, bonded to 1 H of the added atoms", "rise_Å": 0.09, "Bader_charge_e": [-0.01, 0.68], "change_of_Löwdin_charge_e": 0.09, "back_bonds_an_atom": {"before": 3.0, "kept": 3.0}, "kept_back_bonds": {"to": "Si", "length_Å": [2.352, 2.373], "ICOHP_eV": [-5.59, -5.35], "ICOBI": [1.001, 0.934]}}], "broken_back_bonds_in_the_cell": 0}, "levels_eV": {"about": "The edges are the highest filled and lowest empty levels on the mesh, from the vacuum over the top face. The whole slab's are often states of its untreated back. They are a thin slab's, which may be surface states, and aren't the bulk's ionisation energy or electron affinity.", "edges": {"r²SCAN+rVV10": {"before": {"whole_slab": [-5.34, -4.99]}, "after": {"whole_slab": [-5.22, -3.78]}}, "HSE06": {"before": {"whole_slab": [-5.5, -4.79]}, "after": {"whole_slab": [-5.46, -3.59]}}}, "rise_of_the_vacuum_level_over_the_held_atoms'_potential": {"r²SCAN+rVV10": -0.41, "RPBE": -0.32, "rev-vdW-DF2": -0.32, "HSE06": -0.39}}, "other_structures": {"others_that_r²SCAN+rVV10_relaxed_to_within_0.01_to_0.2_eV_a_cell": 0, "some_with_other_sites_or_bonds (which needn't be the next lowest)": [{"r²SCAN+rVV10_energy_above_this_one_eV_a_cell": 1.4, "added_atoms": "8 H bonded to 1 Si. Broken bonds of the surface's own: 1. New ones: 1."}]}, "structure": {"about": "Relaxed in r²SCAN+rVV10, in Cartesian Å, and without its 48 deepest atoms.", "cell": [[10.872, 0.0, 0.0], [0.0, 10.872, 0.0], [0.0, 0.0, 29.0]], "added": ["H 2.59 0.13 12.34", "H 8.02 5.56 12.34", "H 5.31 2.84 12.34", "H 10.74 8.28 12.34", "H 8.28 10.74 12.34", "H 2.85 5.30 12.34", "H 0.13 2.59 12.34", "H 5.57 8.02 12.34"], "others": ["Si 7.65 5.94 10.94", "Si 2.21 0.51 10.94", "Si 4.93 3.22 10.94", "Si 10.36 8.66 10.94", "Si 3.23 4.93 10.94", "Si 8.66 10.36 10.94", "Si 0.51 2.21 10.94", "Si 5.94 7.64 10.94", "Si 4.00 1.44 9.72", "Si 6.72 4.15 9.72", "Si 9.44 6.87 9.72", "Si 6.87 9.43 9.72", "Si 1.28 9.59 9.72", "Si 9.59 1.28 9.72", "Si 1.44 4.00 9.72", "Si 4.15 6.72 9.72", "Si 5.44 10.87 8.48", "Si 8.15 2.72 8.48", "Si 0.00 5.44 8.48", "Si 2.72 8.15 8.48", "Si 0.00 10.87 8.23", "Si 2.72 2.72 8.23", "Si 5.44 5.44 8.23", "Si 8.15 8.15 8.23"]}, "run_times": ["r²SCAN+rVV10 relaxation of the starting surface in our DFT code, with other functionals' single points (72 atoms): 426 s on 16 vCPUs (AMD EPYC).", "r²SCAN+rVV10 relaxations of a gas in our DFT code, with other functionals' single points, 6 runs (1 to 5 atoms): 29 to 682 s each on 8 vCPUs (AMD EPYC).", "r²SCAN+rVV10 relaxations with the treatment undone, in our DFT code (72 atoms): 265 s on 16 vCPUs (AMD EPYC).", "r²SCAN+rVV10 relaxations of the surfaces that products leave behind, in our DFT code, with other functionals' single points, 2 runs (71 to 75 atoms): 1,084 to 2,937 s each on 16 vCPUs (AMD EPYC).", "HSE06 single points in our DFT code, from r²SCAN+rVV10's states, 2 runs (71 to 75 atoms): 52 to 79 s each on one H200.", "basin hopping on the learned potentials PET-MAD-XS and PET-MAD-S (1.6), 2 runs (80 atoms): 1,142 to 1,697 s each on 16 vCPUs (AMD EPYC).", "r²SCAN+rVV10 relaxations of a coverage's candidates in our DFT code, with other functionals' single points (80 atoms): 610 s on 16 vCPUs (AMD EPYC).", "relaxations with a learned potential, and not DFT, 2 runs (80 atoms): 1 s each on one shared H100.", "a look for atoms to remove, on the learned potential PET-MAD-S (1.6): 23 s on 16 vCPUs (Intel Xeon)."]}